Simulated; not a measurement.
{"formula": "Zr2InC", "space_group": "P6_3/mmc", "property": "the elastic constants, and the bulk, shear and Young's moduli", "method": {"name": "small strains, starting from the crystal as relaxed in optB86b-vdW", "program": "VASP 6.6.1", "run_in": "optB86b-vdW", "as_run": ["VASP strained the relaxed crystal, in optB86b-vdW."], "in_general": "The cell is strained slightly along each independent direction, its atoms are relaxed, and the elastic constants are read from the stresses, in the ground state's own method and magnetic order. The moduli are Hill's means for a dense polycrystal at 0 K. They say how a perfect crystal gives at first, and nothing of when it yields or breaks. Our DFT code, VASP or ABINIT gives the forces and stresses, and our own scripts fit the constants to them. Outside our DFT code they also relax the atoms, and they correct VASP's stress for its cutoff."}, "notes": ["VASP strained the relaxed crystal, in optB86b-vdW."], "structure": {"cell": {"a": 3.348, "c": 14.99}, "sites": [["Zr", "4f", "1/3", "2/3", 0.5824], ["In", "2c", "1/3", "2/3", 0.25], ["C", "2a", 0, 0, 0]], "relaxed_in": "optB86b-vdW", "starting_structure": "a calculated one from the Materials Project"}, "values": {"bulk_modulus_in_GPa": 125, "shear_modulus_in_GPa": 86, "Young's_modulus_in_GPa": 210}, "notes_on_the_results": {"notes": ["Elastic constants in GPa (atoms relaxed under strains of about 2%, x along a and y in the plane of a and b): C₁₁ = 259, C₁₂ = 66.2, C₁₃ = 63.2, C₃₃ = 225, C₄₄ = 76.5.", "A polycrystal, by Hill's mean: bulk modulus 125 GPa, shear modulus 86.0 GPa, Young's modulus 210 GPa, Poisson's ratio 0.22."]}, "run_times": {"this_calculation": ["The learned potential PET-OMat, finite-difference Hessian to precondition DFT's relaxation, 4 runs (8 atoms): 10 to 11 s each on 4 vCPUs (AMD EPYC), summing to 42 s.", "VASP, optB86b-vdW relaxation in a fixed cell for the elastic constants, 4 runs (8 atoms, 2,000 k-points): from 8.0 min (3 steps) to 45 min (4 steps) on 16 vCPUs, summing to 1.7 h.", "Together these used 27 vCPU-hours."]}}